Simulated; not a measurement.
{"step": "CH3C* → CH3* + C*", "face": "γ-TiAl(110)", "about": "Part of a network of reactions for the thermal atomic layer deposition of TiAl on itself. The slab was cut from the crystal at rev-vdW-DF2's lattice (a = 2.808, c = 4.064 Å), and is 8.4 Å thick, with its lowest 57% of atoms held and Al outermost. Its indices are those of the usual four-atom cell, whose a is √2 times that one. In rev-vdW-DF2 it had the lowest surface energy, by only 1 to 3%, of 8 endings of 5 low-index faces that aren't polar, each in its smallest cell, at chemical potentials midway between those of the film's equilibria with its two neighbouring solids. In rev-vdW-DF2's tests of this slab with Cl, CO and an adatom, a finer k-mesh than the energies' moved an energy of adsorption by up to 0.02 eV (1.3%), a wider cell (where the site was the same) by 0.02 eV (1.4%), and more held layers by 0.09 eV (6.0%), where the percentages are of those energies' mean size. The film is taken to be this form of the crystal, though it may grow in another, or be amorphous. The clean slab has no moment in rev-vdW-DF2, but r²SCAN+rVV10 has a magnetic state that is 5 meV an atom lower, which isn't used.", "method": "Plane-wave PAW DFT in our DFT code. rev-vdW-DF2 made the structures and vibrations, from starts that learned potentials proposed, and r²SCAN+rVV10, optB88-vdW and RPBE are single points on those structures. optB88-vdW is close kin to rev-vdW-DF2, so their agreement shows little, and RPBE has no dispersion, so it binds large fragments too weakly. A star marks what is adsorbed. Each fragment is alone in its cell on a clean face, where a film that grows is crowded and rough. Energies are electronic, with no zero-point energy unless they say so. The slab is Al48Ti36, with its lowest 48 atoms held, in a cell of 1.37 nm² by 25 Å, with a dipole correction. Its k-mesh is 2×2 shifted for structures and 3×3 for energies, which are extrapolated from a Gaussian smearing of 0.2 eV. Each energy had a search for lower electronic states. rev-vdW-DF2's also tested for a magnet, and the other methods have spin only where it found one. Wavenumbers are with the slab held still, so by the reduced mass the stretch of a bond to one of its atoms is too low, by up to about half where that atom is much the lighter. Reactants and products are each at their lowest found, and apart, from runs that aren't among those timed here. Atoms count as bonded within 1.22 times the sum of their covalent radii plus 0.1 Å, and hollows of different stacking aren't told apart.", "search": "The learned potential PET-MAD began 18 scans and 40 guesses with the bonds half made, and refined the lowest, which it also tried at 24 other places. Another learned potential climbed from 32 copies of the lowest tops. DFT tried 1 of the lowest paths, and a lower one may exist. Moves between sites and conformers are taken to be faster than the step. One calculator jumped between all these structures, which is the likely cause of any warning on its trajectory's energy.", "known_errors": ["Against 15 barriers of small molecules on Ru, Rh, Ir and NiAl, derived from measurements (three are those of functionals that match molecular beams, one of them RPBE), the mean absolute error was 0.41 eV (46% of the mean size) in rev-vdW-DF2, 0.50 (55%) in r²SCAN+rVV10, 0.35 (39%) in optB88-vdW and 0.16 (18%) in RPBE. On average rev-vdW-DF2 put the 7 from the gas 0.56 eV (77%) too low, the 5 splittings on the surface 0.29 eV (31%) too low and the 3 recombinations 0.28 eV (22%) too high. In rev-vdW-DF2, 29 differences between them of over 0.2 eV (0.87 on average) were 58% off, and 86% had the right sign. So rev-vdW-DF2 missed our pass mark (0.2 eV and 25%, with differences under 50% off and 85% right in sign). RPBE met it. Trends between faces are barely tested. No measured case had a halogen, a precursor or a large ligand, or was on Mo or a silicide.", "A random 162 steps were searched again on PET-MAD alone, about three times as hard and from another seed. In rev-vdW-DF2 its top was over 0.1 eV lower (about 14% of a typical barrier) in 24, and that much higher in 11. Only 10 of the lower ones were converged saddles that lead to the products, and those were at most 0.5 eV lower.", "As a test of the program alone, VASP made r²SCAN+rVV10 single points on the same structures for 1099 steps of smaller fragments without spin. Its barriers differed from our DFT code's by a mean 0.004 eV (0.6% of their mean size), and by at most 0.03."], "outcome": "The top is a saddle that was converged on DFT's forces, with a negative curvature along its mode. DFT relaxations from its two sides gave the structures before and after it. Those could stop at 0.05 eV/Å, so either may be a shelf and no true minimum.", "top_above_the_reactants_eV": {"rev-vdW-DF2": 1.35, "r²SCAN+rVV10": 1.42, "optB88-vdW": 1.3, "RPBE": 1.33, "range": "0.12 eV, 9% of their mean size (0.12 eV without RPBE)"}, "reaction_energy_eV": {"rev-vdW-DF2": 0.38, "r²SCAN+rVV10": 0.38, "optB88-vdW": 0.27, "RPBE": 0.26, "range": "0.12 eV, 37% of their mean size (0.11 eV without RPBE)", "signs": "agree"}, "rates": {"about": "By transition-state theory, at kT/h over the highest in free energy of the top and the two sides, with no tunnelling, diffusion or count of equivalent paths. Where two fragments meet, a constant is per site, and is to be multiplied by both coverages. The adsorbate's atoms vibrate harmonically on a rigid slab, with imaginary modes and those under 50 cm⁻¹ raised to that, which understates the entropy of what is loosely bound.", "°C": [200, 300, 400], "forward": {"rev-vdW-DF2_zero_point_change_to_the_top_eV": -0.07, "rev-vdW-DF2_prefactor_over_the_top_at_300_°C_per_s": "3.7e+12", "log10_rate_constant_per_s": {"rev-vdW-DF2": [-1.2, 1.3, 3.0], "r²SCAN+rVV10": [-1.9, 0.7, 2.5], "optB88-vdW": [-0.6, 1.7, 3.4], "RPBE": [-0.9, 1.5, 3.2], "range": [1.3, 1.0, 0.9], "range_without_RPBE": [1.3, 1.0, 0.9]}}, "backward": {"rev-vdW-DF2_zero_point_change_to_the_top_eV": -0.02, "rev-vdW-DF2_prefactor_over_the_top_at_300_°C_per_s": "1.7e+12", "log10_rate_constant_per_s": {"rev-vdW-DF2": [2.1, 3.8, 5.1], "r²SCAN+rVV10": [1.2, 3.2, 4.5], "optB88-vdW": [1.4, 3.3, 4.7], "RPBE": [1.0, 2.9, 4.3], "range": [1.1, 0.9, 0.8], "range_without_RPBE": [0.9, 0.6, 0.6]}}}, "in_rev-vdW-DF2": {"apart": {"CH3C*": "C to 2 Al and 2 Ti", "CH3*": "C to 1 Al", "C*": "C to 2 Al and 2 Ti"}, "along_the_path": {"before": {"eV_against_the_top_on_the_structures_mesh": -1.34, "parting_C1–C2_Å": 1.54, "bonded": "C to 2 Al and 2 Ti"}, "top": {"eV_against_the_top_on_the_structures_mesh": 0.0, "parting_C1–C2_Å": 2.15, "bonded": "C to 2 Al and 2 Ti; C to 1 Al"}, "after": {"eV_against_the_top_on_the_structures_mesh": -1.18, "parting_C1–C2_Å": 3.35, "bonded": "C to 2 Al and 2 Ti; C to 1 Al"}}, "at_the_top": {"bonds_to_the_slab_Å": {"C1–Al(s)": [2.0, 2.02], "C1–Ti(s)": [2.04, 2.04], "C2–Al(s)": [2.2]}, "own_bonds_Å": {"C2–H3": 1.09, "C2–H4": 1.11, "C2–H5": 1.09}, "bader_charge_e": -2.27, "bader_charges_e": {"C1": -1.91, "C2": -0.41, "H3": 0.02, "H4": 0.01, "H5": 0.02}, "work_function_eV": {"clean": 4.29, "with_it": 4.2}, "d_band_centre_of_the_bonded_atoms_when_clean_eV": 1.13, "largest_move_of_a_slab_atom_Å": 0.22, "wavenumbers_cm-1": "553i 86 126 261 330 413 615 662 716 1097 1362 1395 2851 3015 3087", "structure_Å": "C1 0.00 0.00 0.14; C2 0.87 -0.01 2.11; H3 0.40 -0.95 2.42; H4 1.88 0.05 2.58; H5 0.30 0.87 2.42; Ti(s) 0.01 -1.44 -1.31; Ti(s) 0.01 1.43 -1.31; Al(s) 2.00 -0.01 0.22; Al(s) -2.02 0.00 0.10"}}, "notes_on_the_results": {"doubts": ["The minimum just after the top lies 0.21 eV below the products apart, so the way back from there is that much higher."]}, "run_times": ["a search for a fragment's poses with the learned potential PET-MAD (89 atoms): 151 s on 16 vCPUs (AMD EPYC).", "a search for a step's saddles with the learned potential PET-MAD (89 atoms): 1,198 s on 16 vCPUs (Intel Xeon).", "rev-vdW-DF2 search for a saddle and its ends in our DFT code, with the learned potential PET-MAD choosing the steps (89 atoms): 307 s on 16 vCPUs (AMD EPYC).", "rev-vdW-DF2 relaxation of a slab in our DFT code (84 atoms): 24 s on 16 vCPUs (AMD EPYC).", "rev-vdW-DF2 single point on a slab in our DFT code, with a search for lower electronic states, 3 runs (84 to 89 atoms): 22 to 401 s each on 16 vCPUs (AMD EPYC, Intel Xeon).", "r²SCAN+rVV10 single point on a slab in our DFT code, with a search for lower electronic states, 2 runs (84 to 89 atoms): 85 to 140 s each on 16 vCPUs (AMD EPYC).", "optB88-vdW single point on a slab in our DFT code, with a search for lower electronic states, 2 runs (84 to 89 atoms): 35 to 89 s each on 16 vCPUs (AMD EPYC, Intel Xeon).", "RPBE single point on a slab in our DFT code, with a search for lower electronic states, 2 runs (84 to 89 atoms): 26 to 99 s each on 16 vCPUs (AMD EPYC).", "searches for saddles and their ends with a learned potential, and not DFT (89 atoms): 19 s on one shared H100.", "rev-vdW-DF2 force constants of an adsorbate by finite differences in our DFT code (89 atoms): 560 s on 16 vCPUs (AMD EPYC)."]}